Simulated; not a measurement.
{"formula": "NaCuC2", "space_group": "P4/mmm", "property": "electric field gradients and quadrupole couplings", "method": {"name": "r²SCAN", "program": "our DFT code", "known_error": "In our tests on 74 crystals, 83 quadrupole couplings of various elements lay typically 10% from the measured ones, and within 25% four times in five, though small ones can be far off."}, "notes": ["The gradients are for atoms at rest. Vzz is the tensor's principal value of largest size. A coupling is the size of eQVzz/h, for the isotope's tabulated quadrupole moment Q (Stone, IAEA, INDC(NDS)-0833, 2021).", "The remaining notes are on the crystal's structure and ground state.", "In an intermetallic compound, boride, carbide or silicide of a transition metal, the gap in r²SCAN can be too wide as well as too narrow."], "values": {"sites": {"Na": {"Vzz_1e21_V_per_m2": 1.87, "asymmetry": 0.0, "isotope": "23Na", "quadrupole_coupling_size_MHz": 4.69, "highest_NQR_line_MHz": 2.35}, "Cu": {"Vzz_1e21_V_per_m2": -18.2, "asymmetry": 0.0, "Vzz_axis": "along c (towards a neighbouring C)", "isotope": "63Cu", "quadrupole_coupling_size_MHz": 96.7, "highest_NQR_line_MHz": 48.4}, "C": {"Vzz_1e21_V_per_m2": -5.08, "asymmetry": 0.0}}}, "structure": {"cell": {"a": 3.725, "c": 4.913}, "sites": [["Na", "1a", 0, 0, 0], ["Cu", "1d", 0.5, 0.5, 0.5], ["C", "2h", 0.5, 0.5, 0.1266]], "relaxed_in": "r²SCAN", "starting_structure": "a calculated one from the Materials Cloud three-dimensional crystals database, as copied in the data set Massive Atomic Diversity"}, "ground_state": {"method": "r²SCAN", "program": "our DFT code", "energy_above_hull_meV_per_atom": 283, "magnetic_order": "none"}, "repeats": [{"of": "a calculation of field gradients", "report": ["Electric field gradients at Cu, by VASP in r²SCAN, for the crystal at rest. Vzz is the tensor's principal value of largest size, in 10²¹ V/m², and η its asymmetry. C_Q is the size of eQVzz/h, for ⁶³Cu, which has spin 3/2 and Q = −220 mb. Every atom is held where it was in our DFT code's calculation of the field gradients.", "Cu: Vzz = −18.9 along c (towards a neighbouring C) and η = 0, so ⁶³Cu has C_Q = 101 MHz and its NQR line at 50.3 MHz.", "Vzz at other sites: Na +1.95, C −5.49.", "In our tests in r²SCAN, gradients of over 10²¹ V/m² differed between the two codes by 2.5% in the median, and by 14% or more at one site in ten.", "The number of sites follows from the structure, which the repeat holds, so it isn't checked."]}], "notes_on_the_results": {"notes": ["By Löwdin's projections, Cu's d orbitals hold 9.66 electrons, and dxy + dx²−y² − (dxz + dyz)/2 − dz² is +0.25, with z along the axis of Vzz. These counts move charge from anions to cations, so they compare only between sites with like neighbours, and to about 0.03 electron. A positive imbalance makes Vzz more positive, but uneven p orbitals, which aren't counted, often outweigh it."]}, "run_times": {"this_property": ["Our DFT code, r²SCAN single point with electric field gradients (4 atoms, 500 k-points): 4 s on 4 vCPUs (AMD EPYC).", "Our DFT code, r²SCAN single point (4 atoms, 500 k-points): 5 s on 4 vCPUs (AMD EPYC).", "Together these used 36 vCPU-seconds."]}}